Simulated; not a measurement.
{"formula": "Ca2CrN3", "space_group": "P-1", "property": "surface energy and band edges", "of": {"face": "(1 1 0)", "termination": "Ca, with N at 0.46 Å beneath it as cut"}, "method": {"name": "r²SCAN on a slab, with HSE06 for the band edges that are marked so", "program": "dft", "known_error": "In our tests on ten faces, ionisation energies were on average 0.4 eV off in HSE06 and 0.8 in r²SCAN, and up to 1.1 and 1.7 too low (MgO), and seven faces' affinities 0.3 and 0.4 eV off on average, and up to 0.9 and 1.2; the surface energy is untested."}, "notes": ["The cut breaks 16.1 Ca–N (2.42 to 2.52 Å) bonds per nm², besides 10.7 Ca–N (3.07 to 3.16 Å) contacts, for the two new faces together.", "The slab is bare and stoichiometric. A learned potential (PET-OMat) chose its cut and starting positions, from which r²SCAN relaxed it, with its middle held. A reconstruction may have been missed."], "structure": {"cell": {"a": 5.528, "b": 5.698, "c": 6.299, "alpha": 72.66, "beta": 67.87, "gamma": 63.8}, "sites": [["Ca", "2i", 0.0882, 0.186, 0.1749], ["Ca", "2i", 0.3435, 0.5523, 0.3011], ["Cr", "2i", 0.3546, 0.0592, 0.6885], ["N", "2i", 0.1083, 0.3659, 0.7455], ["N", "2i", 0.3094, 0.9001, 0.4921], ["N", "2i", 0.406, 0.8289, 0.9248]], "relaxed_in": "r²SCAN", "starting_structure": "a measured one from the Crystallography Open Database", "slab": {"atoms": 60, "thickness_A": 21.8, "surface_cell": {"a": 5.93, "b": 6.3, "gamma": 93.7}}}, "values": {"surface_energy_J_per_m2": 1.01, "ionisation_energy_eV": 1.92, "electron_affinity_eV": 0.91, "ionisation_energy_hse06_eV": 2.48, "electron_affinity_hse06_eV": 0.43, "gap_at_face_eV": 1.02, "tensile_surface_stress_averaged_over_directions_N_per_m": 0.2, "outer_atoms_move_out_from_slab_middle_A": {"Ca": -0.19}}, "ground_state": {"method": "r²SCAN", "program": "dft", "energy_above_hull_meV_per_atom": 0, "magnetic_order": "none"}, "notes_on_the_results": {"notes": ["The remaining notes are on the crystal's structure and ground state.", "At its size, the gap in r²SCAN is typically 20 to 40% too narrow, by our tests, and can be under half the real one."]}, "run_times": {"this_property": ["The learned potential PET-OMat, first guess at the structure, which DFT may not use (12 atoms): 9 s on 4 vCPUs (AMD EPYC).", "The learned potential PET-OMat, screening and relaxations of candidate slabs, 3 runs (at most 128 atoms): from 75 s (1 face) to 13 min (17 faces) on 16 vCPUs (AMD EPYC), summing to 16 min.", "r²SCAN relaxation in a fixed cell, 6 runs (cell with vacuum): from 16 s (36 atoms, 9 k-points, 7 steps) to 45 s (60 atoms, 16 k-points, 6 steps) on 16 vCPUs (AMD EPYC), summing to 2.5 min.", "r²SCAN single point, 9 runs: from 8 s (12 atoms, 200 k-points) to 44 s (60 atoms, 25 k-points, cell with vacuum) on 16 vCPUs (AMD EPYC), summing to 3.0 min.", "r²SCAN single point, 3 runs: from 14 s (12 atoms, 80 k-points) to 34 s (24 atoms, 16 k-points, cell with vacuum) on 4 vCPUs (AMD EPYC), summing to 65 s.", "r²SCAN single point with band energies, 3 runs (cell with vacuum): from 42 s (36 atoms, 16 k-points, bands at 38 k-points) to 77 s (60 atoms, 25 k-points, bands at 29 k-points) on 16 vCPUs (AMD EPYC), summing to 2.7 min.", "r²SCAN single point with band energies, 2 runs (12 atoms, bands at 1 k-point): 11 s (48 k-points) and 16 s (100 k-points) on 4 vCPUs (AMD EPYC).", "HSE06 single point with band energies (12 atoms, 100 k-points, bands at 5 k-points): 18 s on 16 vCPUs (AMD EPYC).", "HSE06 single point, 3 runs (9 k-points, cell with vacuum): from 28 s (24 atoms) to 56 s (36 atoms) on 16 vCPUs (AMD EPYC), summing to 2.2 min.", "Together these used 7.2 vCPU-hours.", "These runs were for 3 cuts of its faces together."]}}